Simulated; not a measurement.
{"formula": "TaNbNiPd", "space_group": "P4mm", "property": "Bader charges", "method": {"name": "r²SCAN, with Bader's analysis of the density", "program": "our DFT code", "known_error": "In our tests on over 100 crystals, our DFT code's and VASP's mean charges of an element differed by 0.01 e in the median, and by about 0.3 e at most, in perchlorates, where our DFT code's match a calculation with all the electrons."}, "notes": ["A Bader charge is not an oxidation state: in a salt it's usually smaller, and in an alloy it also counts how the atoms share the space.", "Our own script averages the atoms' charges, and gives any maximum of the density on a bond between two like atoms of a non-metal or metalloid to those atoms.", "Electrons between the atoms, as in an electride, count as an atom's unless the density has a maximum there.", "The values leave out spin–orbit coupling."], "values": {"mean_charges_e": {"Ta": 0.73, "Nb": 0.77, "Ni": -0.64, "Pd": -0.87}, "mean_basin_volumes_Å3": {"Ta": 15.5, "Nb": 15.1, "Ni": 13.5, "Pd": 17.6}}, "structure": {"cell": {"a": 3.209, "c": 5.989}, "sites": [["Ta", "1a", 0, 0, 0], ["Nb", "1b", 0.5, 0.5, 0.3014], ["Ni", "1b", 0.5, 0.5, 0.7986], ["Pd", "1a", 0, 0, 0.5482]], "relaxed_in": "r²SCAN", "starting_structure": "a calculated one from the Alexandria database"}, "ground_state": {"method": "r²SCAN", "program": "our DFT code", "energy_above_hull_meV_per_atom": 60, "magnetic_order": "none"}, "run_times": {"this_property": ["Our DFT code, r²SCAN single point with Bader charges (4 atoms, 3,388 k-points): 67 s on 4 vCPUs (Intel Xeon)."]}}